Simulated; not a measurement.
{"formula": "PuHfO3", "space_group": "Pnma", "property": "altermagnetism and spin splitting", "method": {"name": "r²SCAN+U (U = 1 eV on Pu)", "program": "dft", "known_error": "Its classing of a given order agreed with a second analysis for all 137 antiferromagnets in our tests, so it is as sure as the calculated order and structure."}, "notes": ["These values belong to the calculated collinear order, which may well not be the real one, and another order would have others.", "The values leave out spin–orbit coupling.", "The remaining notes are on the crystal's structure and ground state.", "The moments on plutonium are the spins alone, without the orbital moment, which opposes the spin and is usually as large or larger. The real moments on plutonium, and their order, may be quite different, or they may vanish. With five 5f electrons plutonium's real moment is about 1 μB at most, and with six it is zero, so a larger spin here doesn't mean a larger real moment.", "The ground state's two gaps alone don't show whether spin–orbit coupling has inverted the bands.", "With spin–orbit coupling a gap in r²SCAN+U is usually too narrow, unless the bands are inverted, so it needn't be nearer the real one than the gap without.", "r²SCAN+U can choose the wrong magnetic order, or give one to a crystal that really has none."], "caution": "The crystal's structure or ground state is in some doubt; see the notes after the results.", "structure": {"cell": {"a": 5.815, "b": 8.187, "c": 5.709}, "sites": [["Pu", "4c", 0.045, 0.25, 0.4921], ["Hf", "4a", 0, 0, 0], ["O", "4c", 0.4838, 0.25, 0.5752], ["O", "8d", 0.2042, 0.5393, 0.703]], "relaxed_in": "r²SCAN+U (U = 1 eV on Pu)", "starting_structure": "a calculated one from the Open Quantum Materials Database"}, "values": {"is_altermagnet": false, "largest_spin_moment_within_a_sphere_μB": 5.05, "best_other_order_less_best_altermagnet_meV_per_magnetic_atom": -19}, "ground_state": {"method": "r²SCAN+U", "program": "dft", "energy_above_hull_meV_per_atom": 105, "magnetic_order": "antiferromagnetic"}, "notes_on_the_results": {"notes": ["In the calculated order, spins are parallel out to 4.01 Å, and opposed in half of the Pu–Pu pairs at 4.13 Å and in all at 5.53 Å. The real crystal's pattern can be another.", "It isn't an altermagnet, since an inversion takes one spin's atoms to the other's, which makes the two spins' bands the same at every k-point. Of the orders that were searched, the best altermagnet lies 19 meV per Pu higher. That compares the best order of each sort on the structure and k-points of the search's rougher runs, and so leaves out what each gains by relaxing.", "The remaining notes are on the crystal's structure and ground state.", "The lowest calculated mixture of competing phases rests on the fitted energy of Pu, with which that metal's compounds can be off by 1 eV for each of its atoms. Alloys and other metal-rich compounds of Pu are left out in r²SCAN+U, and one of them might lower the mixture."]}}